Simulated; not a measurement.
{"property": "hyperfine couplings of a paramagnetic defect, as ESR and ENDOR would see them", "host": "α-Al₂O₃", "formula": "Al2O3", "defect": "Y on a site of Al next to Zn on a site of Al", "symbol": "Y_Al–Zn_Al", "charge": 2, "spin_S": "3/2", "method": "Every coupling is calculated by DFT, and not measured, in the plane-wave PAW program VASP 6.6.1 (a patched build), with the tensors as in Szász, Hornos, Marsman and Gali (Phys. Rev. B 88, 075202). Each is under its method's name: the screened hybrid HSE06; DD-PBE0, an unscreened hybrid with a share of 1/ε∞ = 0.322 of exact exchange (with ε∞ from r²SCAN in our DFT code); the meta-GGA r²SCAN; or the GGA PBEsol. With less exact exchange a trapped carrier tends to spread further. The cell has 190 sites, on r²SCAN's lattice from our DFT code, with the Γ point alone, a cutoff of 400 eV and the PAW files Al_GW, O, Y_sv and Zn_GW. The starting structure and the spin came from an earlier search over sites, shapes and spins, in r²SCAN and HSE06 in our DFT code. HSE06 relaxed it at that spin, aiming at forces under 0.05 eV/Å. Each method was then made self-consistent at that one structure and spin, from HSE06's orbitals. The contact term includes VASP's perturbative term for the core's polarisation at O, which VASP finds with a GGA's potential in every method. It leaves out the frozen core's polarisation at Al, Y and Zn. No zero-field splitting is given, since this method can't give one for spins on heavier atoms or on separate anions. The calculation is scalar-relativistic, with no spin–orbit coupling, and so has no g shift and no orbital term. It has no vibrations either. Nuclear spins, moments and abundances are from EasySpin's table, after Stone (IAEA INDC(NDS)-0658 and 0650). For Zn the quadrupole moment is from Stone's later table (INDC(NDS)-0833).", "lab_check": "For nuclei other than transition-metal guests' own, the method passed its check against 73 measured couplings of 45 centres: HSE06's median error in a coupling's size was 7%, with 65 within 30%. DD-PBE0's was 7%, r²SCAN's 10% and PBEsol's 19%. HSE06's median error in 16 measured quadrupole couplings' sizes was 8%, and 58 of 71 centres had the point group of their source's model. Signs weren't checked, and many of the measured values were read from abstracts or from others' tables. Another 8 measured centres have no finished calculation.", "known_error": "In tests in HSE06 on a few centres, the largest coupling of the atom with the most spin changed by up to 7% in a cell twice as large (5 centres, in SiC, AlN, Si₃N₄ and HfO₂), by up to 3% with a higher cutoff and finer grids (9 centres), and by under 1% when relaxed further (10). In the first two of those tests, weaker couplings changed by up to 11% and 6%. All of those were at the Γ point. For five more centres in smaller cells of InGaZnO₄, In₂O₃ and ZnO, three of them at a mean-value point, the higher cutoff and finer grids changed none by over 4%. In narrower gaps the spin reaches further, and the errors are larger: for Se⁺ in Si, in PBEsol, 512 sites on a mesh changed the nearest Si's coupling by about 20%, and a weaker one by over a factor of two. Each PAW file was tested on a few small radicals or free ions, against all-electron X2C in PySCF in the same functional, with the coupling's operator by our own code. Each isotope below has VASP's error in a for the worst test with s-like spin, and for the worst with pure p or d spin, whose a comes from polarisation alone, where there was such a test. Those errors are percentages of the all-electron HSE06 value, and a positive one lies on the side away from zero. With p or d spin, much of r²SCAN's and PBEsol's difference from HSE06 in a is this error in the core's treatment, so b and the atoms' spins compare the functionals more fairly. The field gradients weren't tested in that way. Quadrupole couplings of B, Zn, Ga, Ge and In may be somewhat off. Searching 61 defects again, with three times the random moves, found a lower state at 7 of their 183 stable charges (4%).", "definitions": "Couplings are for H = S·A·I, with the state's whole spin S, and include the sign of the isotope's magnetic moment. The isotropic part a is the contact term. The axial part b is half of the dipolar principal value of largest size, so an axial tensor has a + 2b along its axis and a − b across it. At g = 2, 28.0 MHz splits a line by 1 mT. Vzz is the electric field gradient's principal value of largest size, and η is |Vxx − Vyy|/|Vzz|. In the methods other than HSE06, b and Vzz are from the principal values whose axes lie nearest to HSE06's. An atom's spin is the net spin, in electrons, of all the space that is nearer to it than to any other atom, so a vacancy's is shared among its neighbours. The parts by angular momentum are those within its PAW sphere, which misses much of a diffuse orbital and can take in some of a neighbour's. Places are in Å from the defect's middle. They and the axes are in the Cartesian frame of the primitive cell below. A small v is a vacancy.", "notes": ["Another state, with Sz = 1/2, was relaxed too, and in HSE06 lies 0.02 eV above this one, which is too close to tell which is the ground state. That one has opposed spins, and so is a mixture of spin states, whose own energies usually lie further apart.", "The quadrupole coupling of Al may be somewhat too small, through its PAW file."], "structure_in_HSE06": {"in_words": "One Y lies 0.38 Å from a 6-fold site of Al, with 8 O at 2.07 to 3.02 Å. One Zn lies 0.37 Å from a 6-fold site of Al, with 4 O at 1.88 to 2.05 Å. Those two atoms are 3.41 Å apart.", "atoms_as_element_x_y_z_spin": ["Y -1.13 0.69 -1.08 0.01", "Zn 1.13 -0.69 1.08 0.02", "O 2.94 -0.78 1.53 0.03", "O 0.16 -2.22 1.63 0.01", "O 0.32 1.00 1.47 0.02", "O 0.02 -1.03 -0.61 0.22", "O -3.13 0.60 -0.58 0.00", "O -0.36 2.62 -0.55 0.12", "O 0.33 0.65 -2.82 0.02", "O -1.97 -0.60 -2.80 0.01", "O -1.92 2.01 -2.80 0.00", "O 2.03 -2.03 -0.81 0.69", "O 1.89 0.78 -0.78 0.73", "O -0.44 4.92 -0.81 0.67"]}, "spin_on_all_atoms_by_element": {"HSE06": {"Al": -0.06, "O": 3.03, "Y": 0.01, "Zn": 0.02}, "DD-PBE0": {"Al": -0.07, "O": 3.04, "Y": 0.01, "Zn": 0.01}, "r²SCAN": {"Al": -0.06, "O": 3.0, "Y": 0.01, "Zn": 0.05}, "PBEsol": {"Al": -0.03, "O": 2.94, "Y": 0.02, "Zn": 0.07}}, "isotopes": {"⁶⁷Zn": {"I": "5/2", "γ/2π_MHz/T": 2.669, "Q_barn": 0.122, "natural_abundance_percent": 4.1, "tests_on_radicals": {"with s-like spin": {"all_electron_a_in_HSE06_MHz": 577, "VASP's_error_percent": {"HSE06": -2, "r²SCAN": -1, "PBEsol": 0}}, "VASP's_error_in_b_in_HSE06_percent": 3}}, "⁸⁹Y": {"I": "1/2", "γ/2π_MHz/T": -2.095, "natural_abundance_percent": 100.0, "tests_on_radicals": {"with pure d spin": "none", "with s-like spin": {"all_electron_a_in_HSE06_MHz": -782, "VASP's_error_percent": {"HSE06": 3, "r²SCAN": 4, "PBEsol": 3}}, "VASP's_error_in_b_in_HSE06_percent": 8}}, "¹⁷O": {"I": "5/2", "γ/2π_MHz/T": -5.774, "Q_barn": -0.0256, "natural_abundance_percent": 0.038, "tests_on_radicals": {"with s-like spin": {"all_electron_a_in_HSE06_MHz": -275, "VASP's_error_percent": {"HSE06": 3, "r²SCAN": 15, "PBEsol": 6}}, "with pure p spin": {"all_electron_a_in_HSE06_MHz": -58.8, "VASP's_error_percent": {"HSE06": 5, "r²SCAN": 69, "PBEsol": 19}}, "VASP's_error_in_b_in_HSE06_percent": 2}}, "²⁷Al": {"I": "5/2", "γ/2π_MHz/T": 11.103, "Q_barn": 0.1466, "natural_abundance_percent": 100.0, "tests_on_radicals": {"with s-like spin": {"all_electron_a_in_HSE06_MHz": 640, "VASP's_error_percent": {"HSE06": -1, "r²SCAN": -5, "PBEsol": 0}}, "with pure p spin": {"all_electron_a_in_HSE06_MHz": -118, "VASP's_error_percent": {"HSE06": 4, "r²SCAN": 11, "PBEsol": -4}}, "VASP's_error_in_b_in_HSE06_percent": 0}}}, "about_the_shells": "No symmetry was imposed on the runs. The approximate point group has those of the crystal's operations that keep the nearby atoms within 0.07 Å (0.2 Å in a flexible network, if its bonds match), and the main spins and their couplings within 15%, in HSE06 or on a mesh if one was run. Spins and tensors are averaged over it, since the supercell and its k-point often have less symmetry than the defect. Where they split like nuclei by more than that, the group found is too low. A shell is the nuclei of one element that lie about as far from the defect's middle and whose principal values match within about 5% of the largest, by symmetry or by chance. Its values are their mean, and its place, neighbours and axis are those of one of them. Only the defect's own atoms, those with the most spin and the most strongly coupled are given, and none that lies nearly as close to the defect's image in the next cell. The values are for one frozen structure, whose spin can be gathered on fewer atoms than ESR finds. A real centre that hops or tunnels between like distortions shows their average, and one on another of the host's sites may differ.", "approximate_point_group": "C1", "shells": [{"nucleus": "⁶⁷Zn", "count": 1, "role": "the defect's own", "place_Å": "1.13 -0.69 1.08", "from_the_nearest_atom_with_the_most_spin_Å": 2.49, "neighbours": "4 O at 1.88 to 2.05 Å", "spin_on_each_atom": {"HSE06": 0.02, "DD-PBE0": 0.014, "r²SCAN": 0.048, "PBEsol": 0.065}, "spin_in_its_sphere_in_HSE06": {"s": -0.007, "p": -0.01, "d": 0.036}, "isotropic_a_MHz": {"HSE06": -8.9, "DD-PBE0": -8.96, "r²SCAN": -9.68, "PBEsol": -6.53}, "axial_b_MHz": {"HSE06": -0.57, "DD-PBE0": -0.46, "r²SCAN": -1.15, "PBEsol": -1.43}, "principal_values_in_HSE06_MHz": [-10.1, -8.5, -8.15], "axis_of_b_in_HSE06": "-0.14 0.73 0.67", "quadrupole_coupling_eQVzz/h_MHz": {"HSE06": 28.0, "DD-PBE0": 28.5, "r²SCAN": 26.4, "PBEsol": 24.7}, "η_in_HSE06": 0.17}, {"nucleus": "⁸⁹Y", "count": 1, "role": "the defect's own", "place_Å": "-1.13 0.69 -1.08", "from_the_nearest_atom_with_the_most_spin_Å": 3.04, "neighbours": "8 O at 2.07 to 3.02 Å", "spin_on_each_atom": {"HSE06": 0.012, "DD-PBE0": 0.01, "r²SCAN": 0.014, "PBEsol": 0.017}, "spin_in_its_sphere_in_HSE06": {"s": 0.002, "p": 0.019, "d": 0.013, "f": 0.004}, "isotropic_a_MHz": {"HSE06": -4.98, "DD-PBE0": -4.83, "r²SCAN": -5.13, "PBEsol": -3.57}, "axial_b_MHz": {"HSE06": -0.97, "DD-PBE0": -0.84, "r²SCAN": -1.19, "PBEsol": -1.37}, "principal_values_in_HSE06_MHz": [-6.92, -4.5, -3.52], "axis_of_b_in_HSE06": "-0.09 1.00 -0.02"}, {"nucleus": "¹⁷O", "count": 1, "role": "the one with the most spin in HSE06", "place_Å": "1.89 0.78 -0.78", "neighbours": "3 Al at 1.91 to 2.13 Å", "spin_on_each_atom": {"HSE06": 0.73, "DD-PBE0": 0.779, "r²SCAN": 0.616, "PBEsol": 0.513}, "spin_in_its_sphere_in_HSE06": {"s": 0.012, "p": 0.606}, "isotropic_a_MHz": {"HSE06": -16.7, "DD-PBE0": -18.9, "r²SCAN": -27.3, "PBEsol": -8.16}, "core's_part_of_a_in_HSE06_MHz": 32.3, "axial_b_MHz": {"HSE06": -38.0, "DD-PBE0": -40.3, "r²SCAN": -32.5, "PBEsol": -26.3}, "principal_values_in_HSE06_MHz": [-92.8, 21.5, 21.1], "axis_of_b_in_HSE06": "0.03 -0.58 0.81", "quadrupole_coupling_eQVzz/h_MHz": {"HSE06": -12.0, "DD-PBE0": -13.0, "r²SCAN": -9.67, "PBEsol": -7.32}, "η_in_HSE06": 0.29}, {"nucleus": "¹⁷O", "count": 1, "place_Å": "2.03 -2.03 -0.81", "from_the_nearest_atom_with_the_most_spin_Å": 2.81, "neighbours": "3 Al at 1.90 to 1.96 Å", "spin_on_each_atom": {"HSE06": 0.686, "DD-PBE0": 0.727, "r²SCAN": 0.612, "PBEsol": 0.531}, "spin_in_its_sphere_in_HSE06": {"s": 0.011, "p": 0.58}, "isotropic_a_MHz": {"HSE06": -17.2, "DD-PBE0": -19.4, "r²SCAN": -28.4, "PBEsol": -9.41}, "core's_part_of_a_in_HSE06_MHz": 31.2, "axial_b_MHz": {"HSE06": -36.6, "DD-PBE0": -38.6, "r²SCAN": -32.8, "PBEsol": -27.6}, "principal_values_in_HSE06_MHz": [-90.4, 19.9, 18.8], "axis_of_b_in_HSE06": "0.71 -0.37 -0.59", "quadrupole_coupling_eQVzz/h_MHz": {"HSE06": -11.0, "DD-PBE0": -11.8, "r²SCAN": -9.41, "PBEsol": -7.46}, "η_in_HSE06": 0.2}, {"nucleus": "¹⁷O", "count": 1, "place_Å": "-0.44 4.92 -0.81", "from_the_nearest_atom_with_the_most_spin_Å": 4.75, "neighbours": "3 Al at 1.87 to 2.01 Å", "spin_on_each_atom": {"HSE06": 0.67, "DD-PBE0": 0.721, "r²SCAN": 0.566, "PBEsol": 0.469}, "spin_in_its_sphere_in_HSE06": {"s": 0.01, "p": 0.563}, "isotropic_a_MHz": {"HSE06": -14.8, "DD-PBE0": -16.9, "r²SCAN": -24.6, "PBEsol": -7.07}, "core's_part_of_a_in_HSE06_MHz": 30.1, "axial_b_MHz": {"HSE06": -35.7, "DD-PBE0": -38.2, "r²SCAN": -30.5, "PBEsol": -24.7}, "principal_values_in_HSE06_MHz": [-86.3, 21.0, 20.9], "axis_of_b_in_HSE06": "-0.04 0.77 -0.63", "quadrupole_coupling_eQVzz/h_MHz": {"HSE06": -11.5, "DD-PBE0": -12.5, "r²SCAN": -9.27, "PBEsol": -7.09}, "η_in_HSE06": 0.26}, {"nucleus": "¹⁷O", "count": 1, "place_Å": "0.02 -1.03 -0.61", "from_the_nearest_atom_with_the_most_spin_Å": 2.61, "neighbours": "2 Al at 1.89 to 1.90 Å, 1 Zn at 2.05 Å and 1 Y at 2.12 Å", "spin_on_each_atom": {"HSE06": 0.218, "DD-PBE0": 0.2, "r²SCAN": 0.234, "PBEsol": 0.245}, "spin_in_its_sphere_in_HSE06": {"s": 0.008, "p": 0.191}, "isotropic_a_MHz": {"HSE06": -18.3, "DD-PBE0": -19.0, "r²SCAN": -20.9, "PBEsol": -14.7}, "core's_part_of_a_in_HSE06_MHz": 10.3, "axial_b_MHz": {"HSE06": -11.0, "DD-PBE0": -10.4, "r²SCAN": -11.0, "PBEsol": -10.4}, "principal_values_in_HSE06_MHz": [-40.4, -8.74, -5.84], "axis_of_b_in_HSE06": "0.88 -0.42 0.21", "quadrupole_coupling_eQVzz/h_MHz": {"HSE06": 3.42, "DD-PBE0": 3.38, "r²SCAN": 3.29, "PBEsol": 3.06}, "η_in_HSE06": 0.96}, {"nucleus": "¹⁷O", "count": 1, "place_Å": "2.81 1.95 -2.74", "from_the_nearest_atom_with_the_most_spin_Å": 2.45, "neighbours": "4 Al at 1.88 to 2.04 Å", "spin_on_each_atom": {"HSE06": 0.147, "DD-PBE0": 0.127, "r²SCAN": 0.16, "PBEsol": 0.165}, "spin_in_its_sphere_in_HSE06": {"s": 0.004, "p": 0.131}, "isotropic_a_MHz": {"HSE06": -7.34, "DD-PBE0": -7.81, "r²SCAN": -9.02, "PBEsol": -4.43}, "core's_part_of_a_in_HSE06_MHz": 7.11, "axial_b_MHz": {"HSE06": -8.55, "DD-PBE0": -7.55, "r²SCAN": -9.04, "PBEsol": -8.82}, "principal_values_in_HSE06_MHz": [-24.4, 1.29, 1.13], "axis_of_b_in_HSE06": "-0.45 -0.43 0.78", "quadrupole_coupling_eQVzz/h_MHz": {"HSE06": -1.2, "DD-PBE0": -1.14, "r²SCAN": -1.22, "PBEsol": -1.22}, "η_in_HSE06": 0.77}, {"nucleus": "²⁷Al", "count": 1, "place_Å": "3.66 0.70 -1.49", "from_the_nearest_atom_with_the_most_spin_Å": 1.91, "neighbours": "6 O at 1.83 to 2.00 Å", "spin_on_each_atom": {"HSE06": -0.008, "DD-PBE0": -0.009, "r²SCAN": -0.007, "PBEsol": -0.004}, "spin_in_its_sphere_in_HSE06": {"s": -0.003, "p": -0.005, "d": -0.001}, "isotropic_a_MHz": {"HSE06": -8.34, "DD-PBE0": -8.59, "r²SCAN": -7.15, "PBEsol": -5.9}, "axial_b_MHz": {"HSE06": 0.38, "DD-PBE0": 0.41, "r²SCAN": 0.29, "PBEsol": 0.24}, "principal_values_in_HSE06_MHz": [-8.93, -8.51, -7.57], "axis_of_b_in_HSE06": "0.86 0.24 -0.45", "quadrupole_coupling_eQVzz/h_MHz": {"HSE06": -3.16, "DD-PBE0": -3.33, "r²SCAN": -2.78, "PBEsol": -2.67}, "η_in_HSE06": 0.2}], "agreement_between_methods": {"about": "Each is against HSE06. The overlap is 1 − Σ|s − s′|/Σ(|s| + |s′|) over all atoms, and is 1 where their spins are the same. The counts and the mean are over the shells above that have a principal value of 5 MHz or more in HSE06, and the mean is of the changes' sizes, in the principal value whose axis lies nearest to that of HSE06's largest.", "DD-PBE0": {"overlap_of_the_atoms'_spins": 0.96, "shells_with_the_same_sign_of_a": "8 of 8", "same_strongest_shell": true, "mean_change_in_the_largest_principal_value_percent": 5}, "r²SCAN": {"overlap_of_the_atoms'_spins": 0.91, "shells_with_the_same_sign_of_a": "8 of 8", "same_strongest_shell": false, "mean_change_in_the_largest_principal_value_percent": 8}, "PBEsol": {"overlap_of_the_atoms'_spins": 0.81, "shells_with_the_same_sign_of_a": "8 of 8", "same_strongest_shell": false, "mean_change_in_the_largest_principal_value_percent": 21}}, "host_crystal": {"space_group": "R-3c", "primitive_cell_Å": ["-4.7596 0.0000 0.0000", "2.3798 -4.1219 0.0000", "-2.3798 1.3740 4.3321"], "supercell_matrix": [[-2, -3, -1], [0, 2, -1], [3, 0, -1]], "nearest_image_Å": 12.7}, "run_times": ["a rough start in PBEsol or PBEsol+U, an HSE06 relaxation, and the couplings in HSE06 and then in the three other methods, in VASP (190 atoms): 2,255 s on 16 vCPUs (Intel Xeon).", "a rough start in PBEsol or PBEsol+U and an HSE06 relaxation of the other state, in VASP (190 atoms): 2,801 s on 16 vCPUs (Intel Xeon)."]}